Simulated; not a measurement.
{"formula": "TiNbWIr", "space_group": "F-43m", "property": "Mössbauer parameters", "of": {"nucleus": "193Ir"}, "method": {"name": "r²SCAN", "program": "dft", "known_error": "In our tests its isomer shifts missed 7 measured ones by 0.12 mm/s on average, of a range of 2.5, but none was in an alloy."}, "notes": ["The parameters are for atoms at rest. They are calculated with harder PAW data than usual. Velocities are for the γ ray of 73 keV.", "The isomer shift is against Ir metal, from the density at the nucleus by a straight line that is fitted to the measured shifts of 7 sites. So few sites make the known error itself unsure, and five of them are complex ions, which we calculated in salts of our own choice.", "The values leave out spin–orbit coupling."], "structure": {"cell": {"a": 6.324}, "sites": [["Ti", "4a", 0, 0, 0], ["Nb", "4b", 0.5, 0.5, 0.5], ["W", "4c", 0.25, 0.25, 0.25], ["Ir", "4d", 0.75, 0.75, 0.75]], "relaxed_in": "r²SCAN", "starting_structure": "a calculated one from the Alexandria database"}, "values": {"sites": {"Ir": {"isomer_shift_mm_per_s": 1.4, "quadrupole_splitting_mm_per_s": 0}}}, "ground_state": {"method": "r²SCAN", "program": "dft", "energy_above_hull_meV_per_atom": 81, "magnetic_order": "none"}, "notes_on_the_results": {"notes": ["By Löwdin's projections, Ir's d orbitals hold 7.84 electrons. These counts move charge from anions to cations, so they compare only between sites with like neighbours, and to about 0.03 electron.", "The remaining notes are on the crystal's structure and ground state.", "Spin–orbit coupling takes the ground state's density of states at the Fermi level from 0.30 to 0.18 per eV per atom."]}, "run_times": {"this_property": ["r²SCAN single point with electric field gradients, 2 runs (4 atoms, 800 eV cutoff): 37 s (18×18×18 k-mesh) and 76 s (25×25×25 k-mesh) on 4 vCPUs (Intel Xeon).", "r²SCAN single point (4 atoms, 15×15×15 k-mesh): 21 s on 4 vCPUs (Intel Xeon).", "Together these used 8.9 vCPU-minutes."]}}